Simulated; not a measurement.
{"formula": "NaSi", "space_group": "C2/c", "property": "electric field gradients and quadrupole couplings", "method": {"name": "r²SCAN", "program": "dft", "known_error": "In our tests on 74 crystals, 83 quadrupole couplings of various elements lay typically 10% from the measured ones, and within 25% four times in five, though small ones can be far off."}, "notes": ["The gradients are for atoms at rest. Vzz is the tensor's principal value of largest size. A coupling is the size of eQVzz/h, for the isotope's tabulated quadrupole moment Q (Stone, IAEA, INDC(NDS)-0833, 2021). A site's number counts its element's sites in the structure's order.", "The remaining notes are on the crystal's structure and ground state.", "The gap in r²SCAN is typically 20 to 30% too narrow, by our tests."], "caution": "Some of these results are doubtful; see the notes after them.", "structure": {"cell": {"a": 12.096, "b": 6.43, "c": 11.062, "beta": 118.26}, "sites": [["Na", "8f", 0.1348, 0.0907, 0.4563], ["Na", "8f", 0.1455, 0.3358, 0.1439], ["Si", "8f", 0.0644, 0.1973, 0.6912], ["Si", "8f", 0.0951, 0.4557, 0.8583]], "relaxed_in": "r²SCAN", "starting_structure": "a measured one from the Crystallography Open Database"}, "values": {"sites": {"Na1": {"Vzz_1e21_V_per_m2": 0.5, "asymmetry": 0.95, "Vzz_axis": "at 71° to its shortest bond (to Si)", "isotope": "23Na", "quadrupole_coupling_size_MHz": 1.25, "highest_NQR_line_MHz": 0.712}, "Na2": {"Vzz_1e21_V_per_m2": 0.85, "asymmetry": 0.2, "Vzz_axis": "at 70° to its shortest bond (to Si)", "isotope": "23Na", "quadrupole_coupling_size_MHz": 2.15, "highest_NQR_line_MHz": 1.08}, "Si1": {"Vzz_1e21_V_per_m2": -1.24, "asymmetry": 0.41}, "Si2": {"Vzz_1e21_V_per_m2": -1.24, "asymmetry": 0.27}}}, "ground_state": {"method": "r²SCAN", "program": "dft", "energy_above_hull_meV_per_atom": 0, "magnetic_order": "none"}, "notes_on_the_results": {"notes": ["Where the asymmetry is near 1, Vzz's sign and axis say little."]}, "run_times": {"this_property": ["r²SCAN single point with electric field gradients (16 atoms, 108 k-points): 6 s on 16 vCPUs (AMD EPYC)."]}}